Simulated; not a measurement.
{"formula": "Y2MnRu3", "space_group": "R-3m", "property": "electric field gradients and quadrupole couplings", "method": {"name": "r²SCAN", "program": "dft", "known_error": "In our tests on 74 crystals, none a known magnet or with a U, 83 quadrupole couplings lay typically 10% from the measured ones, but small ones can be far off, and in four salts with nearly degenerate d orbitals Fe's Mössbauer splittings were mostly 1.6 to 3 times too large."}, "notes": ["The gradients are for atoms at rest. Vzz is the tensor's principal value of largest size. A coupling is the size of eQVzz/h, for the isotope's tabulated quadrupole moment Q (Stone, IAEA, INDC(NDS)-0833, 2021).", "The gradients are those of the magnetic state, whose order, uneven filling of the orbitals or slight distortion can give a site a gradient or an asymmetry that the structure's symmetry forbids. Where it makes a site's atoms differ, the largest is given. An NQR line leaves out the hyperfine field of that order, which would split it.", "The remaining notes are on the crystal's structure and ground state.", "r²SCAN can give a metal moments that are too large, or that the real one lacks, and can choose the wrong order."], "caution": "Some of these results are doubtful; see the notes after them.", "structure": {"cell": {"a": 5.362, "c": 12.888}, "sites": [["Y", "6c", 0, 0, 0.3765], ["Mn", "3a", 0, 0, 0], ["Ru", "9d", 0.5, 0, 0.5]], "relaxed_in": "r²SCAN", "starting_structure": "a calculated one from the Alexandria database"}, "values": {"sites": {"Y": {"Vzz_1e21_V_per_m2": -0.89, "asymmetry": 0.0}, "Mn": {"Vzz_1e21_V_per_m2": -5.57, "asymmetry": 0.0, "Vzz_axis": "along c", "isotope": "55Mn", "quadrupole_coupling_size_MHz": 44.5, "highest_NQR_line_MHz": 13.3}, "Ru": {"Vzz_1e21_V_per_m2": -3.03, "asymmetry": 0.16, "isotope": "101Ru", "quadrupole_coupling_size_MHz": 33.7, "highest_NQR_line_MHz": 10.1}}}, "ground_state": {"method": "r²SCAN", "program": "dft", "energy_above_hull_meV_per_atom": 0, "magnetic_order": "ferromagnetic"}, "notes_on_the_results": {"notes": ["By Löwdin's projections, Mn's d orbitals hold 5.53 electrons, and dxy + dx²−y² − (dxz + dyz)/2 − dz² is −0.05, with z along the axis of Vzz. These counts move charge from anions to cations, so they compare only between sites with like neighbours, and to about 0.03 electron. A positive imbalance makes Vzz more positive, but uneven p orbitals, which aren't counted, often outweigh it.", "At Y and Ru, a coarser mesh of k-points may change the gradient by up to a quarter, or by 0.04 × 10²¹ V/m² where it is small."]}, "run_times": {"this_property": ["r²SCAN single point with electric field gradients, 2 runs (6 atoms, spin-polarised): 30 s (12×12×12 k-mesh) and 46 s (16×16×16 k-mesh) on 16 vCPUs (AMD EPYC).", "r²SCAN single point (6 atoms, 1,024 k-points, spin-polarised): 57 s on 4 vCPUs (AMD EPYC).", "Together these used 24 vCPU-minutes."]}}